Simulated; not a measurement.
{"formula": "C6H10Cl2Cu2N2O2", "space_group": "C2/c", "property": "band gap", "method": {"name": "HSE06, without phonons or spin–orbit coupling, but for the values that name the coupling", "program": "dft", "known_error": "In our tests on crystals other than halides to which it gave 4 to 6 eV, HSE06 missed 14 measured band gaps by 0.4 eV on average, nearly always too narrow, and 28 edges of absorption by as much, either way."}, "notes": ["HSE06's band edges were sought on its k-mesh, at points where the ground state's bands lie at or near their edges, and where its own levels pointed to a narrower gap. So a place that symmetry doesn't fix is usually taken from those bands, and is only rough.", "Coordinates of k are in the reciprocal axes of the conventional cell.", "The remaining notes are on the crystal's structure and ground state.", "r²SCAN binds monovalent Cu in halides too weakly against divalent Cu and the metal, by 0.3 to 0.5 eV for each Cu atom in our tests against measurement. So it makes the real CuCl, CuBr and CuI unstable, and halides with less Cu too stable."], "structure": {"cell": {"a": 13.391, "b": 13.189, "c": 6.196, "beta": 98.85}, "sites": [["N", "8f", 0.1103, 0.1824, 0.2748], ["H", "8f", 0.0377, 0.0892, 0.0285], ["H", "8f", 0.0375, 0.2758, 0.0276], ["H", "8f", 0.0948, 0.3407, 0.263], ["H", "8f", 0.0948, 0.0238, 0.2647], ["H", "8f", 0.1259, 0.1822, 0.4418], ["Cu", "8f", 0.2494, 0.1719, 0.1848], ["C", "8f", 0.0501, 0.2741, 0.2067], ["C", "8f", 0.0502, 0.0906, 0.2073], ["C", "8f", 0.157, 0.4167, 0.7039], ["O", "8f", 0.0966, 0.4729, 0.6296], ["Cl", "8f", 0.1984, 0.1569, 0.8008]], "relaxed_in": "r²SCAN+rVV10", "starting_structure": "a measured one from the Crystallography Open Database"}, "values": {"band_gap_eV": 4.24, "gap_type": "indirect", "valence_top_at": "near k = (0.32, 0, 0.38)", "conduction_bottom_at": "zone-boundary point k = (1, 0, 0)", "least_direct_gap_eV": 4.28, "least_direct_gap_at": "near k = (0.35, 0, 0.34)", "band_gap_with_spin_orbit_eV": 4.24}, "ground_state": {"method": "r²SCAN+rVV10", "program": "dft", "energy_above_hull_meV_per_atom": 223, "band_gap_eV": 3.05, "magnetic_order": "none"}, "notes_on_the_results": {"notes": ["Spin–orbit coupling doesn't change the gap in r²SCAN on this structure, and so is taken not to change HSE06's."]}, "run_times": {"this_property": ["HSE06 single point with band energies (48 atoms, 12 k-points, bands at 5 k-points): 34 s on 16 vCPUs (AMD EPYC).", "r²SCAN single point, 2 runs (48 atoms): 8 s (24 k-points) and 16 s (80 k-points) on 16 vCPUs (AMD EPYC).", "r²SCAN single point with band energies, 2 runs (48 atoms, 24 k-points): 17 s (bands at 40 k-points) and 22 s (bands at 68 k-points) on 16 vCPUs (AMD EPYC).", "r²SCAN+SOC single point with band energies (48 atoms, 24 k-points, with a search for the band edges over many further k-points): 24 s on 16 vCPUs (AMD EPYC).", "Together these used 32 vCPU-minutes.", "Of these, the runs added for a study of the band edges with spin–orbit coupling (methods run: r²SCAN, r²SCAN+SOC) used 23 vCPU-minutes.", "A calculation may also rest on runs that weren't added for it."]}}